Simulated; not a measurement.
{"formula": "Bi2Te2Se", "space_group": "R-3m", "property": "point defect", "of": {"defect": "interstitial Se"}, "method": {"name": "r²SCAN+rVV10 supercell at one k-point, searched from several starting structures in PBEsol, corrected for its size, and set against HSE06's band edges", "program": "VASP 6.6.1, with our DFT code for the band edges and the permittivity, and pydefect 0.10.1 for the correction", "known_error": "This sort of defect wasn't checked systematically, but donors' levels deeper than 0.1 eV were 0.4 eV from measured ones on average, and anion vacancies' 0.6 eV; formation energies were 0.5 eV off for Schottky and Frenkel pairs, nearly all in halides, and a like calculation of neutral oxygen vacancies was 0.8 eV off."}, "notes": ["Charges from +2 to −2 were calculated, in a supercell of 50 atoms whose images lie 11.4 Å apart. There, at one mean-value k-point, away from Γ, VASP relaxed 17 defect structures with PBEsol, and then, with r²SCAN+rVV10, the best at each charge that the defect held. A relaxation stops, often at its first step in the second functional, once it is predicted to gain under 4 meV more in the first or 8 meV in the second, and that gain is counted. One that runs out of steps may have up to 50 meV left. The size correction (after Kumagai and Oba) uses a static permittivity of 18 to 83 by axis.", "Each charge's spin was chosen in PBEsol, at a k-point that splits degenerate levels, so a higher one may be the true one. Only its likeliest places were calculated, so a lower one may have been missed. Only the nearest neighbours are listed, so longer bonds may be left out.", "The remaining notes are on the crystal's structure and ground state.", "The ground state's two gaps alone don't show whether spin–orbit coupling has inverted the bands.", "Without spin–orbit coupling, the gap in r²SCAN+rVV10 of a compound of Pb, Bi or Po can be far wider than the real one, as it is in PbTe and Bi₂Te₃.", "With spin–orbit coupling a gap in r²SCAN+rVV10 is usually too narrow, unless the bands are inverted, so it needn't be nearer the real one than the gap without."], "caution": "Some of these results are doubtful; see the notes after them.", "structure": {"cell": {"a": 4.303, "c": 30.935}, "sites": [["Bi", "6c", 0, 0, 0.3931], ["Te", "6c", 0, 0, 0.2168], ["Se", "3a", 0, 0, 0]], "relaxed_in": "r²SCAN+rVV10", "starting_structure": "a calculated one from the Materials Project"}, "values": {"host_band_gap_eV": 0.71, "stable_charges": [2, 0], "further_charges_may_be_stable": true, "transition_levels": [{"charges": "+2/0", "above_valence_band_eV": 0.18, "below_conduction_band_eV": 0.52}], "formation_energy_with_fermi_level_at_valence_band_top_eV": {"+2": 1.26, "+1": 1.48, "0": 1.63}, "formation_energy_with_fermi_level_in_mid_gap_eV": 1.63, "growth_for_these_energies": {"favours_the_defect": "most", "chemical_potentials_from_elements_at_0_K_eV": {"Se": -0.23}, "in_equilibrium_with": ["elemental Te", "solid Bi₂Se₃ from the Materials Project"]}, "opposite_growth": {"chemical_potentials_from_elements_at_0_K_eV": {"Se": -0.81}, "in_equilibrium_with": ["solid Bi₂Te₃ from the Materials Project", "solid Bi₄Te₃ from the Materials Project"], "adds_to_formation_energy_eV": 0.57}, "capture_of_a_carrier": {"charge_before": 2, "captures": "electron", "zero_phonon_line_eV": 0.49, "relaxation_energy_eV": 0.5, "mean_phonon_energy_meV": null, "huang_rhys_factor": null, "classical_barrier_to_nonradiative_capture_eV": null, "emission_peak_if_radiative_eV": null, "emission_width_at_300_K_eV": null}}, "ground_state": {"method": "r²SCAN+rVV10", "program": "our DFT code", "energy_above_hull_meV_per_atom": 0, "magnetic_order": "none"}, "notes_on_the_results": {"notes": ["Aligned by the mean electrostatic potential, HSE06's valence-band top lies 0.15 eV below r²SCAN+rVV10's, and its conduction-band bottom 0.04 eV above r²SCAN+rVV10's, whose gap is 0.51 eV with the supercell's settings. These values leave out spin–orbit coupling, which narrows the ground state's gap by 0.31 eV. Unless it is said below, a deep level stays put while those edges move, so its depth changes by that edge's shift.", "The level (+2/0) takes more than one electron at once, but there the charge +1 lies 0.04 eV higher, so near that a negative U isn't shown.", "At a charge of 0, it has 1 Te at 2.47 Å and 1 Bi at 2.75 Å, and one Te atom has moved 1.0 Å away from it. At a charge of +2, it has 3 Te at 2.57 to 2.73 Å.", "From its element at 0 K, whatever else that would form, it costs 0.23 eV less.", "At a charge of +2 the defect can capture an electron from the conduction-band bottom, which frees 0.49 eV. The atoms then rearrange, by 37.2 amu^½ Å in mass-weighted distance, and give 0.50 eV to phonons, which is more than that, so it gives off no light. An atom moves by 1.5 Å or more, so that distance is too long if a like site lies nearer. By the forces that set off that motion, the phonons' mean energy is 9 meV, and so the Huang–Rhys factor is 55. The two states' parabolas cross 0.00 eV up, which is the classical barrier to capture without light. Any error in HSE06's gap passes into these energies. This capture is at the level (+2/+1), 0.22 eV above the valence-band top and 0.49 eV below the conduction-band bottom. That isn't among the levels above, since the state at a charge of +1 misses being stable by 0.04 eV where it comes nearest. In that state, with one unpaired electron and 40% of the atoms' spin on one Se, it has 1 Te at 2.51 Å and 1 Bi at 2.83 Å, and one Te atom has moved 0.9 Å away from it. One pair of parabolas doesn't describe so long a move, so the phonons' energy, the Huang–Rhys factor and the barrier can't be trusted. In our tests in GaN, this method's emission peaks were 0.15 to 0.9 eV too low.", "That near the valence-band top, and at so high a charge, (+2/0) may not lie in the gap at all, given the error of the correction for the cell's size.", "With the Fermi level at the valence-band top, the formation energy is 4.12 eV at a charge of −2. By these runs that charge is never stable, and in a larger cell the defect may not keep it."]}, "run_times": {"this_property": ["Our DFT code, r²SCAN single point, 2 runs (5 atoms): 3 s (64 k-points) and 4 s (338 k-points) on 4 vCPUs (AMD EPYC).", "Our DFT code, r²SCAN single point with band energies, 3 runs (5 atoms): from 6 s (147 k-points, bands at 3 k-points) to 7 s (147 k-points, bands at 88 k-points) on 4 vCPUs (AMD EPYC), summing to 19 s.", "Our DFT code, HSE06 single point with band energies (5 atoms, 100 k-points, bands at 4 k-points): 6.5 min on 16 vCPUs (AMD EPYC).", "Our DFT code, r²SCAN DFPT Γ-point phonons, permittivity and Born charges with their ground state (5 atoms, 338 k-points, further k-points of its own for the field's response): 79 s on 16 vCPUs (AMD EPYC).", "pydefect, finite-size charge corrections, 17 runs: 2 to 4 s each on 4 vCPUs, summing to 49 s.", "Its runs, timed or not, include those on the perfect crystal, and any on an element, but not those behind its hull of competing phases."]}}